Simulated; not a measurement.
{"material": "amorphous InGaZnO₄", "defect": "interstitial Au", "method": "These results are calculated by density functional theory, in the hybrid HSE06 unless a key names another functional. The film is modelled by 6 periodic cells, with no surface, which were chosen from 8 for a low energy and a wide gap. First the learned potential PET-MAD-S 1.6 quenched them from the melt at about 60 K/ps, with springs to keep hot anions from pairing. r²SCAN then aged each by keeping whichever of over 100 local disturbances lowered it, and r²SCAN+rVV10 relaxed it to zero stress. Plain r²SCAN then relaxed its atoms once more. Each site is a random hollow of a cell. The film only relaxes about the defect, and isn't melted or annealed with it, so an impurity that was there during growth may be bonded otherwise. The search can move the defect by a bond or more, and to another place at each charge. Our plane-wave PAW DFT code relaxed each charge at fixed volume and spin, first in r²SCAN (500 eV) from distorted starts and from the neighbouring charges' structures, and then in HSE06 (450 eV) from the best of those, at the k-point (¼, ¼, ¼), with Γ too for the band edges. Spin–orbit coupling and zero-point motion are left out. Charged cells have Kumagai and Oba's correction, and vertical levels that of Gake et al., both in our own code, with the film's dielectric constants from perturbation theory in r²SCAN, at Γ in one to three of its cells.", "known_error": "In our tests, mostly on vacancies, H and main-group guests in oxides and nitrides, a site's thermodynamic level in HSE06 moved by 0.05 eV in VASP at the same structures (root mean square), by 0.2 in a cell four times as large, and by 0.2 with 60% more starts, which moved a mean of six sites by 0.1. Most hardly moved, and a few by 1 eV or more. Those starts moved HSE06's vertical levels by 0.4 eV, and formation energies in both HSE06 and r²SCAN by 0.2, apart from two sites in Si₃N₄. Where we compared them, HSE06's gaps of such cells lay from about 1.5 eV under measured ones (SiO₂ and AlN) to about 1 over (Nb₂O₅), so whether a level near an edge is in a real film's gap isn't settled.", "check_against_measurements": "In HSE06, eleven vertical levels in amorphous oxides were 0.9 eV from measured absorption, photoemission and detrapping energies (root mean square), which misses our bar of 0.6, though an absorption also has the attraction that these leave out. The error in a change was 1.2 eV, against 2.1 for predicting none. HSE06's thermodynamic levels in two silicate glasses failed against redox potentials in melts: under 80% of pairs were in order, and changes were worse than predicting none. A melt compensates each charge and these cells don't, and the errors follow the defect's charge, by about 1 eV for each unit.", "definitions": "A level is the Fermi level at which two relaxed charges are equal in energy, whatever barrier lies between them. A vertical level keeps the atoms of its first charge, and has no attraction between electron and hole. Each method's edges are its own highest filled and lowest empty levels of the same cell with nothing added. They can be tail states, and they and the film's own traps can lie on the miscoordinated atoms that a fast quench leaves. U is the level at which a charge gains an electron less that at which it loses one. It is given only at sites where every carrier is on or beside the defect, and the spin on the Au changes in both steps with no bond between anions made or broken, so its mean needn't be the difference of the mean levels. A carrier counts as spread if under about half of it lies in a sphere of 15 atoms' volume. So small a cell can't hold a shallow, hydrogen-like state. A state with no unpaired electron is spin-restricted. Each method has its own state of each charge, which is the lowest that it found, except that one with a spread carrier has to be 0.7 eV lower to count, and one with a carrier trapped elsewhere 0.5 eV. Charges that weren't tried can be lower, as the film itself can trap further carriers. A bond is any contact within 0.45 Å of the covalent radii's sum that no third atom bridges at over 80°. Formation energies have the Fermi level at the method's own valence edge, and exchange atoms with fcc Au. They leave out what the glass itself gained, where undoing the defect shows a gain. If the Au held all the change, its formal valence would be the charge. An atom's spin or share is that in its Voronoi cell.", "charges_tried": ["+3", "+2", "+1", "0", "−1"], "site": "4 of 6", "place_angstrom": [9.51, 3.32, 4.32], "the_host_cells_atoms_by_number_of_bonds_in_r2scan": {"Ga": {"4": 9, "5": 5, "6": 1}, "In": {"5": 5, "6": 10}, "O": {"3": 24, "4": 36}, "Zn": {"4": 11, "5": 4}}, "structure_before_relaxing_made_from_the_r2scan_host": {"lattice_angstrom": [[10.903, -0.011, -0.027], [-0.012, 10.698, -0.102], [-0.027, -0.1, 10.955]], "positions_angstrom": {"Ga1": [5.69, 5.49, 4.15], "Ga2": [9.83, 1.01, 4.79], "Ga3": [9.52, 4.23, 11.1], "Ga4": [4.11, -0.54, 3.29], "Ga5": [3.78, 9.61, 0.17], "Ga6": [2.34, 6.7, 9.95], "Ga7": [9.78, 8.36, 5.24], "Ga8": [8.16, 7.44, -0.08], "Ga9": [10.02, 4.22, 5.88], "Ga10": [1.46, 1.82, 6.13], "Ga11": [1.55, 4.39, 7.52], "Ga12": [-0.01, 6.71, 0.47], "Ga13": [7.14, 2.9, 5.71], "Ga14": [5.01, 8.21, 5.47], "Ga15": [5.27, 1.11, 8.09], "In16": [8.59, 1.51, 8.51], "In17": [2.72, 9.09, 8.07], "In18": [6.26, 4.55, 12.26], "In19": [7.21, 10.22, 10.59], "In20": [3.75, 6.66, 1.92], "In21": [1.58, 0.93, 1.96], "In22": [7.14, 10.53, 5.3], "In23": [9.68, 1.56, 0.81], "In24": [7.26, 4.57, 8.95], "In25": [11.16, 9.44, 10.3], "In26": [0.88, 8.36, 2.6], "In27": [9.12, 5.59, 3.28], "In28": [4.13, 5.8, 7.1], "In29": [4.2, 4.17, -1.23], "In30": [3.87, 2.98, 3.33], "O31": [9.85, 7.59, 10.16], "O32": [3.21, 2.49, 10.66], "O33": [10.76, 5.06, 7.33], "O34": [8.02, 0.63, 1.49], "O35": [9.54, 3.87, 1.92], "O36": [7.96, 1.67, 4.49], "O37": [6.08, 3.6, 10.45], "O38": [9.01, 0.54, 6.68], "O39": [3.69, 0.23, 8.37], "O40": [5.23, 7.38, 3.78], "O41": [9.3, 10.7, 9.89], "O42": [10.69, 9.85, 1.39], "O43": [1.63, 2.57, 7.81], "O44": [3.7, 7.79, 6.78], "O45": [4.45, 4.93, 2.85], "O46": [3.91, 9.66, 4.97], "O47": [2.21, 10.51, 0.02], "O48": [7.72, 8.63, 1.25], "O49": [5.56, 3.63, 4.93], "O50": [2.52, 4.99, 6.0], "O51": [9.61, 8.48, 7.1], "O52": [2.04, 9.99, 3.12], "O53": [8.32, 4.37, 5.25], "O54": [5.74, 2.71, 2.07], "O55": [2.07, 6.73, 3.03], "O56": [0.3, 5.04, -0.19], "O57": [-0.04, 4.95, 4.36], "O58": [3.71, 8.11, 9.82], "O59": [3.05, 5.4, 11.16], "O60": [10.59, 1.43, 3.07], "O61": [8.25, 6.23, 7.98], "O62": [0.65, 8.06, 4.85], "O63": [8.11, 5.48, 10.88], "O64": [6.79, 0.59, 8.94], "O65": [1.24, 7.59, 8.7], "O66": [5.65, 6.68, 0.85], "O67": [0.68, 2.01, 0.3], "O68": [3.73, 1.06, 2.41], "O69": [1.96, 3.17, 2.44], "O70": [5.79, 6.15, 5.9], "O71": [6.55, 8.85, 6.33], "O72": [7.79, 3.18, 7.49], "O73": [5.41, 5.67, 8.77], "O74": [10.7, 2.55, 5.58], "O75": [2.7, 5.26, 8.66], "O76": [1.02, 10.36, 8.58], "O77": [4.71, 2.93, 8.02], "O78": [8.9, 2.84, 10.13], "O79": [7.13, 5.43, 2.98], "O80": [0.73, 0.15, 5.84], "O81": [7.06, 8.27, 9.62], "O82": [9.15, 9.87, 4.26], "O83": [2.93, 2.13, 5.09], "O84": [6.08, 10.27, 3.39], "O85": [8.66, 7.05, 4.75], "O86": [10.09, 7.01, 2.05], "O87": [5.94, 1.32, 6.31], "O88": [4.17, 8.82, 1.79], "O89": [1.47, 7.77, 0.44], "O90": [5.23, 10.69, 0.02], "Zn91": [7.69, 8.19, 7.76], "Zn92": [10.29, 6.86, 8.16], "Zn93": [1.55, 6.1, 4.72], "Zn94": [0.2, 3.35, 3.21], "Zn95": [1.78, 3.77, 0.58], "Zn96": [10.51, 10.23, 7.29], "Zn97": [5.43, 7.18, 9.97], "Zn98": [4.33, 2.7, 6.2], "Zn99": [8.96, 9.74, 2.29], "Zn100": [1.98, 9.57, 5.04], "Zn101": [7.74, 6.07, 6.13], "Zn102": [6.83, 1.35, 2.84], "Zn103": [2.18, 1.23, 9.48], "Zn104": [4.72, 1.74, 0.7], "Zn105": [6.16, 8.3, 2.34], "Au106": [9.51, 3.32, 4.32]}}, "gap_in_hse06_ev": 2.78, "gap_in_r2scan_ev": 1.63, "levels": [{"charges": "+3/+2", "above_valence_edge_in_hse06_ev": 1.83, "below_conduction_edge_in_hse06_ev": 0.96, "above_valence_edge_in_r2scan_ev": 0.9}, {"charges": "+2/+1", "above_valence_edge_in_hse06_ev": 0.87, "below_conduction_edge_in_hse06_ev": 1.91, "above_valence_edge_in_r2scan_ev": 0.16}, {"charges": "+1/0", "above_valence_edge_in_hse06_ev": 3.52, "below_conduction_edge_in_hse06_ev": -0.73, "above_valence_edge_in_r2scan_ev": 2.4, "notes_on_hse06": ["Here it lies above the conduction edge, so charge 0 is at best metastable."]}, {"charges": "0/−1", "above_valence_edge_in_hse06_ev": 2.22, "below_conduction_edge_in_hse06_ev": 0.57, "above_valence_edge_in_r2scan_ev": 1.3, "notes_on_hse06": ["Here neither charge is the lowest anywhere in the gap."]}, {"charges": "+3/+1", "above_valence_edge_in_hse06_ev": 1.35, "below_conduction_edge_in_hse06_ev": 1.43, "above_valence_edge_in_r2scan_ev": 0.53}, {"charges": "+1/−1", "above_valence_edge_in_hse06_ev": 2.87, "below_conduction_edge_in_hse06_ev": -0.08, "above_valence_edge_in_r2scan_ev": 1.85, "notes_on_hse06": ["Here it lies above the conduction edge, so charge −1 is at best metastable."]}], "vertical_levels": [{"from_charge": "+2", "to_charge": "+3", "above_valence_edge_in_hse06_ev": -0.54, "below_conduction_edge_in_hse06_ev": 3.32, "notes_on_hse06": ["Here it lies within the valence band."]}, {"from_charge": "+2", "to_charge": "+1", "above_valence_edge_in_hse06_ev": 2.03, "below_conduction_edge_in_hse06_ev": 0.75}, {"from_charge": "+1", "to_charge": "+2", "above_valence_edge_in_hse06_ev": -0.07, "below_conduction_edge_in_hse06_ev": 2.86, "notes_on_hse06": ["Here it lies within the valence band."]}, {"from_charge": "0", "to_charge": "+1", "above_valence_edge_in_hse06_ev": 1.38, "below_conduction_edge_in_hse06_ev": 1.4}, {"from_charge": "0", "to_charge": "−1", "above_valence_edge_in_hse06_ev": 2.97, "below_conduction_edge_in_hse06_ev": -0.19, "notes_on_hse06": ["Here it lies within the conduction band."]}, {"from_charge": "−1", "to_charge": "0", "above_valence_edge_in_hse06_ev": 1.25, "below_conduction_edge_in_hse06_ev": 1.54}], "u_by_charge_in_hse06_ev": {"+2": -0.96, "+1": 2.65, "0": -1.3}, "states_in_hse06": [{"charge": "+3", "unpaired_electrons": 0, "carriers": "on or beside the defect", "lowest_of_the_charges_tried_at_fermi_levels": "below 1.35 eV", "formation_energy_in_r2scan_ev": -0.99, "correction_included_in_hse06_ev": 1.95, "bonds_of_the_added_Au": "O at 1.97, O at 1.97, O at 1.98, O at 2.04 Å", "other_minima": [{"uncorrected_energy_over_this_in_hse06_ev": 0.21, "unpaired_electrons": 0}], "unpaired_electrons_tried_in_either_method": [0, 2], "starts": {"HSE06": 2, "r²SCAN": 25}, "largest_force_ev_per_angstrom": 0.028, "relaxed_positions_of_atoms_that_moved_over_0.15_angstrom": {"Ga2": [9.91, 0.9, 5.08], "Ga3": [9.56, 4.12, 10.94], "Ga4": [4.32, -0.67, 3.28], "Ga10": [1.35, 1.81, 6.45], "Ga11": [1.51, 4.52, 7.63], "Ga13": [6.97, 2.87, 5.62], "Ga15": [5.04, 1.26, 7.71], "In16": [8.16, 1.53, 8.26], "In18": [6.48, 4.6, 12.25], "In19": [7.13, 10.1, 10.37], "In21": [1.36, 0.95, 1.83], "In22": [7.19, 10.41, 5.12], "In23": [9.66, 1.25, 0.12], "In25": [11.41, 9.25, 10.31], "In26": [1.17, 8.27, 2.7], "In27": [9.25, 5.66, 3.34], "In28": [4.19, 5.97, 7.2], "O34": [8.02, 0.51, 1.17], "O35": [9.45, 4.05, 1.81], "O38": [8.85, 0.4, 6.64], "O39": [3.49, 0.38, 8.08], "O40": [5.08, 7.26, 3.78], "O41": [8.99, 10.65, 9.36], "O42": [10.6, 10.23, 1.07], "O43": [1.66, 2.73, 7.99], "O45": [4.68, 4.71, 2.64], "O48": [7.84, 8.49, 1.2], "O49": [5.39, 3.63, 4.88], "O52": [1.91, 10.16, 3.06], "O54": [6.88, 2.89, 2.34], "O55": [2.16, 6.53, 3.09], "O57": [0.03, 4.86, 4.49], "O60": [10.53, 1.76, 3.42], "O62": [0.8, 8.1, 4.89], "O64": [6.31, 0.91, 9.06], "O65": [1.27, 7.75, 8.83], "O67": [0.58, 2.15, 0.22], "O68": [4.45, 1.06, 2.66], "O69": [2.1, 2.94, 2.38], "O72": [7.58, 3.27, 7.39], "O74": [10.55, 2.51, 6.02], "O75": [2.68, 5.43, 8.69], "O76": [0.94, 10.45, 8.68], "O77": [4.59, 3.1, 7.84], "O78": [8.86, 2.82, 9.9], "O79": [7.2, 5.79, 2.98], "O80": [0.67, 0.17, 5.99], "O82": [9.29, 9.85, 4.19], "O83": [2.49, 2.4, 5.08], "O84": [6.28, 9.88, 3.28], "O85": [8.85, 7.01, 4.86], "O86": [10.27, 7.13, 2.19], "O87": [6.06, 1.25, 6.17], "O88": [3.95, 8.77, 1.85], "O90": [5.32, 10.71, 0.25], "Zn94": [0.92, 3.25, 3.88], "Zn96": [10.27, 10.21, 7.61], "Zn98": [3.82, 3.34, 6.13], "Zn100": [1.99, 9.8, 5.0], "Zn102": [6.38, 0.91, 2.21], "Zn103": [2.06, 1.33, 9.53], "Zn104": [5.15, 1.82, -0.34], "Zn105": [6.48, 7.88, 2.46], "Au106": [8.73, 2.58, 2.92]}}, {"charge": "+2", "unpaired_electrons": 1, "carriers": "on or beside the defect", "formation_energy_in_r2scan_ev": -0.1, "correction_included_in_hse06_ev": 1.05, "bonds_of_the_added_Au": "O at 1.98, O at 2.00, O at 2.27, In at 2.95 Å", "atoms_with_most_spin": [{"atom": "Au106", "spin": 0.45}, {"atom": "O36", "spin": 0.3, "from_the_added_atom_angstrom": 2.3, "bonds": "Ga at 1.97, Zn at 2.06, Au at 2.27, In at 2.36 Å"}], "other_minima": [{"uncorrected_energy_over_this_in_hse06_ev": 0.07, "unpaired_electrons": 1}], "unpaired_electrons_tried_in_either_method": [1], "starts": {"HSE06": 2, "r²SCAN": 26}, "largest_force_ev_per_angstrom": 0.012, "relaxed_positions_of_atoms_that_moved_over_0.15_angstrom": {"Ga2": [10.28, 0.84, 5.23], "Ga3": [9.35, 4.12, 10.97], "Ga4": [4.43, -0.64, 3.21], "Ga10": [2.09, 1.37, 6.74], "Ga13": [7.09, 2.94, 5.53], "Ga15": [5.17, 1.25, 7.66], "In16": [8.29, 1.6, 8.28], "In18": [6.41, 4.5, 12.26], "In19": [7.07, 10.25, 10.34], "In22": [7.34, 10.51, 5.15], "In23": [9.76, 1.14, 0.19], "In24": [7.12, 4.7, 8.82], "In25": [11.41, 9.17, 10.35], "In26": [0.94, 8.19, 2.7], "In28": [4.01, 6.05, 7.19], "In30": [4.09, 2.86, 3.27], "O34": [8.04, 0.53, 1.17], "O35": [8.7, 4.06, 1.76], "O36": [8.03, 1.81, 4.22], "O39": [3.49, 0.38, 7.62], "O41": [9.08, 10.62, 9.38], "O42": [10.59, 10.07, 1.13], "O43": [1.66, 2.56, 8.1], "O44": [3.63, 7.97, 6.73], "O46": [3.98, 9.72, 4.84], "O48": [7.83, 8.47, 1.27], "O52": [1.84, 9.91, 3.1], "O55": [2.13, 6.58, 3.09], "O56": [0.19, 4.87, 0.09], "O60": [10.91, 1.33, 3.53], "O63": [8.12, 5.5, 10.64], "O64": [6.5, 0.69, 8.76], "O67": [0.67, 2.05, 0.47], "O68": [3.82, 0.93, 2.45], "O69": [2.09, 3.06, 2.61], "O72": [7.71, 3.33, 7.35], "O73": [5.28, 5.75, 8.78], "O74": [10.8, 2.57, 5.88], "O76": [1.01, 10.45, 8.76], "O77": [4.63, 3.03, 7.85], "O78": [9.03, 2.69, 9.95], "O79": [7.08, 5.75, 2.98], "O80": [0.92, 0.05, 6.13], "O82": [9.31, 9.87, 4.27], "O83": [2.78, 2.23, 5.23], "O84": [6.3, 10.23, 3.31], "O87": [6.17, 1.34, 6.07], "Zn94": [1.12, 3.08, 4.3], "Zn95": [1.83, 3.85, 0.83], "Zn96": [10.3, 10.2, 7.71], "Zn98": [4.02, 3.42, 6.1], "Zn102": [6.91, 1.23, 2.59], "Zn103": [1.84, 1.42, 9.83], "Zn105": [6.47, 7.74, 2.38], "Au106": [9.59, 2.58, 2.77]}}, {"charge": "+1", "unpaired_electrons": 0, "carriers": "on or beside the defect", "lowest_of_the_charges_tried_at_fermi_levels": "above 1.35 eV", "formation_energy_in_r2scan_ev": 0.06, "correction_included_in_hse06_ev": 0.4, "bonds_of_the_added_Au": "O at 1.99, O at 1.99, In at 2.80 Å", "unpaired_electrons_tried_in_either_method": [0, 2], "starts": {"HSE06": 1, "r²SCAN": 21}, "largest_force_ev_per_angstrom": 0.014, "relaxed_positions_of_atoms_that_moved_over_0.15_angstrom": {"Ga2": [10.04, 0.94, 5.1], "Ga3": [9.37, 4.16, 10.91], "Ga4": [4.42, -0.63, 3.2], "Ga10": [1.99, 1.37, 6.71], "Ga13": [7.07, 2.88, 5.57], "Ga15": [5.1, 1.26, 7.73], "In16": [8.27, 1.58, 8.31], "In18": [6.44, 4.49, 12.27], "In19": [7.08, 10.25, 10.38], "In23": [9.77, 1.19, 0.22], "In24": [7.11, 4.71, 8.8], "In25": [11.38, 9.19, 10.33], "In26": [0.94, 8.19, 2.69], "In28": [4.02, 6.02, 7.19], "In30": [4.1, 2.85, 3.26], "O34": [8.05, 0.55, 1.2], "O35": [8.71, 4.17, 1.68], "O39": [3.42, 0.4, 7.66], "O41": [9.08, 10.63, 9.43], "O42": [10.6, 10.07, 1.13], "O43": [1.62, 2.56, 8.08], "O44": [3.62, 7.95, 6.73], "O45": [4.54, 4.85, 2.75], "O46": [3.95, 9.71, 4.83], "O48": [7.82, 8.48, 1.26], "O52": [1.87, 9.91, 3.05], "O54": [5.87, 2.64, 2.0], "O55": [2.14, 6.59, 3.09], "O56": [0.21, 4.9, 0.02], "O60": [10.91, 1.38, 3.46], "O61": [8.17, 6.29, 7.85], "O63": [8.12, 5.53, 10.57], "O64": [6.46, 0.71, 8.82], "O69": [2.11, 3.07, 2.58], "O72": [7.67, 3.3, 7.37], "O73": [5.28, 5.76, 8.79], "O74": [10.74, 2.56, 5.86], "O76": [1.0, 10.43, 8.72], "O77": [4.59, 3.06, 7.88], "O78": [9.04, 2.71, 9.93], "O79": [7.08, 5.75, 3.0], "O80": [0.82, 0.08, 6.08], "O83": [2.73, 2.23, 5.22], "O84": [6.28, 10.25, 3.31], "O87": [6.02, 1.34, 6.14], "Zn94": [1.08, 3.07, 4.26], "Zn95": [1.81, 3.8, 0.79], "Zn96": [10.32, 10.23, 7.62], "Zn98": [4.0, 3.37, 6.1], "Zn101": [7.64, 6.12, 6.02], "Zn102": [7.06, 1.3, 2.71], "Zn103": [1.9, 1.4, 9.78], "Zn105": [6.47, 7.74, 2.38], "Au106": [9.73, 2.72, 2.57]}}, {"charge": "0", "unpaired_electrons": 1, "carriers": "on or beside the defect", "formation_energy_in_r2scan_ev": 2.47, "bonds_of_the_added_Au": "Zn at 2.75, In at 2.79, Zn at 2.83, In at 2.91, In at 2.95 Å", "atoms_with_most_spin": [{"atom": "Au106", "spin": 0.34}], "unpaired_electrons_tried_in_either_method": [1], "starts": {"HSE06": 1, "r²SCAN": 23}, "largest_force_ev_per_angstrom": 0.022, "relaxed_positions_of_atoms_that_moved_over_0.15_angstrom": {"Ga3": [10.17, 4.01, 10.75], "Ga6": [1.92, 6.46, 10.02], "Ga8": [7.94, 7.46, -0.17], "Ga12": [-0.36, 6.71, 0.62], "In16": [8.5, 1.62, 8.45], "In21": [1.65, 0.89, 2.09], "In23": [9.8, 1.3, 0.73], "In25": [11.26, 9.31, 10.3], "In27": [9.19, 5.88, 3.25], "In30": [4.02, 2.91, 3.32], "O31": [9.67, 7.75, 10.3], "O33": [10.8, 5.11, 7.19], "O35": [10.26, 5.04, 1.45], "O37": [5.96, 3.51, 10.51], "O41": [9.27, 10.85, 9.77], "O42": [10.71, 10.16, 1.24], "O47": [2.19, 10.63, 0.12], "O48": [7.58, 8.63, 1.21], "O56": [0.21, 5.57, -0.92], "O58": [3.6, 8.19, 9.96], "O59": [2.89, 5.31, 11.2], "O63": [7.91, 5.57, 10.9], "O65": [1.16, 7.69, 8.81], "O67": [0.39, 2.65, 0.18], "O69": [2.04, 3.02, 2.48], "O72": [7.56, 3.22, 7.46], "O78": [8.87, 3.2, 9.8], "O81": [6.9, 8.33, 9.54], "O85": [8.73, 7.04, 4.89], "O86": [9.97, 7.58, 2.25], "O89": [1.26, 7.69, 0.56], "Zn92": [10.24, 6.75, 8.33], "Zn94": [0.36, 3.4, 3.32], "Zn95": [2.03, 3.7, 0.69], "Zn97": [5.26, 7.21, 9.94], "Zn99": [9.04, 9.5, 2.24], "Zn102": [6.75, 1.12, 2.75], "Zn103": [2.31, 1.24, 9.32], "Zn104": [4.97, 1.91, 0.5], "Au106": [8.58, 3.15, 2.43]}}, {"charge": "−1", "unpaired_electrons": 0, "carriers": "on or beside the defect", "formation_energy_in_r2scan_ev": 3.76, "correction_included_in_hse06_ev": -0.26, "bonds_of_the_added_Au": "Zn at 2.65, In at 2.74, In at 2.77, Zn at 2.78, In at 2.79 Å", "unpaired_electrons_tried_in_either_method": [0], "starts": {"HSE06": 1, "r²SCAN": 12}, "largest_force_ev_per_angstrom": 0.034, "relaxed_positions_of_atoms_that_moved_over_0.15_angstrom": {"Ga3": [10.53, 3.77, 10.43], "Ga4": [4.26, -0.66, 3.34], "Ga6": [2.05, 6.49, 9.93], "Ga9": [10.07, 4.2, 5.7], "Ga12": [-0.25, 6.43, 0.5], "In16": [8.47, 1.58, 8.42], "In18": [6.49, 4.58, 12.2], "In21": [1.68, 0.82, 2.11], "In23": [9.85, 1.21, 0.7], "In24": [7.46, 4.6, 9.08], "In25": [11.26, 9.2, 10.29], "In27": [9.07, 5.75, 3.3], "O33": [10.86, 5.13, 7.03], "O35": [11.04, 4.66, 1.13], "O41": [9.19, 10.8, 9.77], "O42": [10.63, 9.97, 1.25], "O52": [1.96, 9.84, 3.12], "O56": [0.3, 5.5, -1.19], "O57": [-0.03, 4.96, 4.2], "O67": [0.56, 2.28, -0.11], "O68": [3.82, 0.93, 2.5], "O69": [2.06, 2.93, 2.44], "O72": [7.6, 3.23, 7.44], "O78": [9.02, 3.17, 9.68], "O79": [7.03, 5.74, 2.98], "O86": [9.96, 7.18, 2.07], "O89": [1.29, 7.59, 0.48], "Zn92": [10.3, 6.72, 8.26], "Zn94": [0.28, 3.5, 2.95], "Zn95": [2.07, 3.81, 0.75], "Zn105": [6.18, 7.95, 2.33], "Au106": [8.65, 3.24, 2.2]}}]}